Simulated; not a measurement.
{"formula": "ZnPtF6", "space_group": "P-31c", "property": "orbital make-up of the electronic states", "method": {"name": "r²SCAN, with Löwdin's projections of the states", "program": "our DFT code", "known_error": "In our tests on 61 crystals, our DFT code and VASP agreed within 0.05 eV on a centre and 1 point on a share nine times in ten, but another choice of orbitals often changes a share by 10 to 60% of itself, and typically moves a centre by 0.1 eV, or by 0.3 for an early metal's d and 0.7 for a metal's p."}, "notes": ["Our DFT code projects the states on free atoms' orbitals, made orthogonal by Löwdin's method, and our own script averages over energy, so counts and shares are approximate.", "A shell's centre is the mean energy of the middle 80% of its filled states, over all its element's atoms, and its marks are the means around their 10% and 90% points. Its count includes its share of the bonds, so a formally empty shell has one too.", "What a shell has below the lowest energy that is counted, as in the 2s bands of N, O and F, is left out, so its count can be short.", "In our tests against measurement (in arXiv:1505.05245 and arXiv:2007.11150), r²SCAN put the d states of Zn and Cd 1.6 to 3.2 eV too high.", "Energies are from the valence-band top, and states are counted down to −12 eV, or −17 for Zn 3d. A shell may have gaps between its marks, so its centre is a mean and needn't be a level. Weight in a distant band can pull a mark far out, and the centre too.", "The shares of the highest filled and the lowest empty state are means over any states that are degenerate with them. Those within 0.3 eV can differ, since a flatter band nearby can outweigh that state.", "The rest of the states lies in shells that aren't named, such as most elements' outer s, or in no orbital, as between the atoms. Most metals' empty p shells aren't projected on, so their neighbours' counts and shares take in part of that weight.", "These states are calculated without spin–orbit coupling, which would split Pt 5d.", "The remaining notes are on the crystal's structure and ground state.", "In our tests on compounds of Rh, Ir, Pd, Pt or Au with oxygen or a halogen, the gap in r²SCAN was typically 30 to 50% narrower than HSE06's, which may itself be too wide.", "With spin–orbit coupling a gap in r²SCAN is usually too narrow, so it needn't be nearer the real one than the gap without."], "caution": "The crystal's structure or ground state is in some doubt; see the notes after the results.", "values": {"filled_shells": {"Zn 3d": {"electrons_per_atom": 9.9, "centre_eV": -3.77, "lower_mark_eV": -5.5, "upper_mark_eV": -1.9}, "Pt 5d": {"electrons_per_atom": 7.4, "centre_eV": -3.1, "lower_mark_eV": -6.7, "upper_mark_eV": -0.1}, "F 2p": {"electrons_per_atom": 5.6, "centre_eV": -3.59, "lower_mark_eV": -6.2, "upper_mark_eV": -1.3}}, "shares_within_0.3_eV_of_the_valence_band_top_percent": {"Pt 5d": 50, "F 2p": 47, "Zn 3d": 2, "the rest": 1}, "shares_within_0.3_eV_of_the_conduction_band_bottom_percent": {"Pt 5d": 56, "F 2p": 34, "the rest": 11}, "shares_of_the_highest_filled_state_percent": {"F 2p": 51, "Pt 5d": 48, "Zn 3d": 1, "the rest": 1}, "shares_of_the_lowest_empty_state_percent": {"Pt 5d": 55, "F 2p": 31, "the rest": 13}}, "structure": {"cell": {"a": 4.908, "c": 9.3}, "sites": [["Zn", "2c", "1/3", "2/3", 0.25], ["Pt", "2b", 0, 0, 0], ["F", "12i", 0.0086, 0.3262, 0.1223]], "relaxed_in": "r²SCAN", "starting_structure": "a calculated one from the Alexandria database"}, "ground_state": {"method": "r²SCAN", "program": "our DFT code", "energy_above_hull_meV_per_atom": 5, "magnetic_order": "none"}, "notes_on_the_results": {"notes": ["The remaining notes are on the crystal's structure and ground state.", "The crystal lies 5 meV per atom above another structure of this formula, a measured one (COD 1536605) in space group R-3."]}, "run_times": {"this_property": ["Our DFT code, r²SCAN single point with density of states (16 atoms, 108 k-points, 1,014-point k-mesh for the density of states): 7 s on 16 vCPUs (AMD EPYC)."]}}